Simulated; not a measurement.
{"formula": "Y2MgIrO6", "space_group": "P2_1/c", "property": "lattice thermal conductivity", "of": {"temperature_K": 300}, "method": {"name": "the phonons' Boltzmann equation with three-phonon, four-phonon and isotope scattering but none by spins, and wave-like tunnelling between branches, on forces from r²SCAN", "program": "The DFT code, phono3py 4.13 and FourPhonon 1.3, with our own scripts for the force constants", "known_error": "Our test against measurement left out runs that failed such a check."}, "notes": ["The crystal is taken as perfectly ordered, and any mixing of its elements on one kind of site, as in a solid solution, would usually lower the conductivity, and greatly if their masses differ widely.", "The forces are those of the antiferromagnetic state that was calculated, at 0 K. Heat that the spins carry is left out, and so is their scattering of phonons. That scattering would lower the lattice's part, above all where the spins are disordered. In our test at 300 K, MnF₂, MnO and MnTe, and NiO and Fe₂O₃ with a U, came out at 0.7 to 1.4 times their measured conductivities, but Cr₂O₃ at 3.4 times.", "An element's sites are numbered in the order in which the structure lists them.", "Wavevectors q are in the reciprocal axes of the conventional cell.", "The values leave out spin–orbit coupling.", "The remaining notes are on the crystal's structure and ground state.", "The ground state's band edges weren't searched for again with spin–orbit coupling, so its gap with that may be too wide. The ground state's two gaps alone don't show whether spin–orbit coupling has inverted the bands.", "The magnetic orders were compared without spin–orbit coupling, which is strong on Ir, and can change which is lowest.", "r²SCAN can choose the wrong magnetic order, or give one to a crystal that really has none."], "caution": "Some of these results are doubtful; see the notes after them.", "structure": {"cell": {"a": 5.299, "b": 5.675, "c": 9.278, "beta": 124.97}, "sites": [["Y", "4e", 0.2726, 0.0747, 0.7473], ["Mg", "2a", 0, 0, 0], ["Ir", "2d", 0.5, 0, 0.5], ["O", "4e", 0.1337, 0.0417, 0.2533], ["O", "4e", 0.2463, 0.6968, 0.0606], ["O", "4e", 0.3789, 0.1999, 0.0601]], "relaxed_in": "r²SCAN", "starting_structure": "a guess, made by putting other elements into another crystal's structure, and relaxing or resizing it with learned potentials"}, "values": {"conductivity_W_per_m_K": null}, "ground_state": {"method": "r²SCAN", "program": "dft", "energy_above_hull_meV_per_atom": 31, "magnetic_order": "antiferromagnetic"}, "notes_on_the_results": {"notes": ["The conductivity isn't settled, since the fitted force constants miss the cubic forces by 33.7%, where the limit is 25%. That is a failure of the fit, which in a magnet or a metal can come of the electrons changing their state as the atoms move.", "The solution itself came to 5.48 W/(m K), as a mean over directions. That and the figures below may be far off, and count as no values. The force constants were fitted to the forces in 34 randomly displaced supercells, with Born charges found by perturbation theory with PBEsol+U, on the crystal as relaxed in that, with a U of 2.5 eV on Ir.", "By direction, the solution came to 5.55 W/(m K) along a, 5.90 along b and 5.23 along c, and its principal values are 4.98, 5.56 and 5.90. The lowest lies 6° from the normal to a and b.", "The heat capacity is 2.83 MJ/(m³ K). In displacements as large as classical thermal motion's, the cubic forces are 17% of the harmonic ones. The strongest bonds set that figure, which says little of a loosely held atom. Over all the modes, most of which carry little heat, the phonons' widths are on average 2.0% of their frequencies. Four-phonon collisions make 6% of the scattering of those that carry the heat.", "Half of the heat is carried by phonons below 56 cm⁻¹, and nine tenths below 162, in a spectrum that reaches 681. Half is carried by free paths of over 47 nm, in modes that hold 0.47% of the heat capacity. Half is carried by phonons that are faster than 3.1 km/s, and half by those that live longer than 11 ps. These medians follow whichever modes still carry the heat, so more scattering can raise them.", "By frequency, in steps of 50 cm⁻¹ from zero, the shares of the heat are 29, 50, 10, 5, 2 and 1%, with 4% above 300. By branch, counted from the lowest at each wavevector, the first 6 carry 25, 22, 28, 6, 2 and 1%, and the other 54 together 15%.", "These are the 8 modes with the largest shares of the heat on this mesh of 315 wavevectors, each with its number of equivalent wavevectors, its frequency, speed and lifetime, and their joint share: branch 3 at q = (0, 1/7, 0), ×2, 56 cm⁻¹, 6.5 km/s, 38 ps, 7.1%; branch 3 at q = (1/9, 0, −2/9), ×2, 50 cm⁻¹, 5.7 km/s, 39 ps, 5.0%; branch 3 at q = (1/9, 0, −1/45), ×2, 46 cm⁻¹, 5.6 km/s, 36 ps, 4.4%; branch 3 at q = (0, 0, 1/5), ×2, 53 cm⁻¹, 5.7 km/s, 21 ps, 2.8%; branch 1 at q = (1/9, 0, −2/9), ×2, 25 cm⁻¹, 3.5 km/s, 46 ps, 2.2%; branch 3 at q = (1/9, 1/7, −2/9), ×4, 76 cm⁻¹, 5.5 km/s, 9.7 ps, 2.0%; branch 3 at q = (1/9, 1/7, −1/45), ×4, 73 cm⁻¹, 5.8 km/s, 8.6 ps, 2.0%; branch 2 at q = (0, 1/7, 0), ×2, 31 cm⁻¹, 3.6 km/s, 35 ps, 2.0%. The modes nearest Γ also stand for the longer waves that the mesh misses, so their shares, and those of the lowest frequencies, depend on the mesh.", "It would be 7% higher without four-phonon scattering, the same with one isotope of each element, and the same by relaxation times. Tunnelling between modes gives 7% of it, or 0.39 W/(m K), which is left out of the shares of the heat above. Our own correction for the longest sound waves, which phono3py's mesh samples poorly, gives 18% of the conductivity. In grains of 100 nm, whose walls scatter every phonon, it is 3.58 W/(m K), or 65% as much. That includes 0.39 W/(m K) of tunnelling, which was calculated again with the walls' scattering added to the modes' widths. Of the heat in those grains, tunnelling aside, half is carried below 76 cm⁻¹ and nine tenths below 214, and the lowest three branches carry 64%. With tunnelling, the conductivity within such a grain is 3.64 W/(m K) along a, 3.85 along b and 3.37 along c. Tunnelling isn't calculated again for the mean values without four-phonon scattering and with one isotope of each element, but is held at 0.39 W/(m K).", "By the fitted force constants, the lowest optical mode at Γ is 82 cm⁻¹, with 47% of its kinetic energy on Y, 32% on Ir and 19% on O (10% on O2); and the lowest mode of the waves that double the cell, at q = (0, 0, 1/2), is 57 cm⁻¹, moving the atoms mostly along a, with 39% of its kinetic energy on Ir, 37% on Y and 20% on O. A mode can be low because its atoms are heavy, so these shares needn't show which atom is held most loosely.", "A separate calculation of its harmonic spectrum, by frozen waves, found no imaginary mode at its own wavevectors.", "The remaining notes are on the crystal's structure and ground state.", "Without a U, the gap in r²SCAN of a compound with moments on an open d shell can be several times too narrow."]}, "run_times": {"this_property": ["Drawing of randomly displaced supercells: 3 s on 4 vCPUs (AMD EPYC).", "r²SCAN single point, 38 runs (spin-polarised): from 2.3 min (120 atoms, 18 k-points) to 18 min (160 atoms, 20 k-points) on 16 vCPUs (AMD EPYC), summing to 5.7 h.", "r²SCAN single point, 2 runs (200 atoms, 32 k-points, spin-polarised): 13 to 14 min each on 32 vCPUs (AMD EPYC).", "PBEsol+U single point, 4 runs (40 atoms, spin-polarised): from 11 s (24 k-points) to 33 s (96 k-points) on 16 vCPUs (AMD EPYC), summing to 86 s.", "PBEsol+U search for the lowest filling of the orbitals (40 atoms, 9 k-points, spin-polarised, light settings): 3.3 min on 4 vCPUs (AMD EPYC).", "PBEsol+U relaxation (40 atoms, 48 k-points, spin-polarised, 7 steps): 37 s on 16 vCPUs (AMD EPYC).", "PBEsol+U single point with band energies, 2 runs (40 atoms, 96 k-points, spin-polarised): 34 s (bands at 21 k-points) and 88 s (bands at 114 k-points) on 16 vCPUs (AMD EPYC).", "PBEsol+U DFPT permittivity and Born charges with their ground state (40 atoms, 96 k-points, further k-points of its own for the field's response, spin-polarised): 3.4 min on 16 vCPUs (AMD EPYC).", "phono3py and FourPhonon, phonon Boltzmann transport with three-phonon scattering and randomly sampled four-phonon processes, after a fit of force constants to given forces (20 atoms, 315 three-phonon q-points): 5.8 min on 16 vCPUs (AMD EPYC).", "Together these used 109 vCPU-hours."]}}